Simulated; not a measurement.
{"formula": "K3AgAu2Cl9", "space_group": "P-3m1", "property": "electric field gradients and quadrupole couplings", "method": {"name": "r²SCAN+rVV10", "program": "dft", "known_error": "These runs use's own PAW data, which differ from the ground state's."}, "notes": ["The gradients are for atoms at rest. Vzz is the tensor's principal value of largest size. A coupling is the size of eQVzz/h, for the isotope's tabulated quadrupole moment Q (Stone, IAEA, INDC(NDS)-0833, 2021). A site's number counts its element's sites in the structure's order.", "Spin–orbit coupling is left out, which can move the gradients at and beside Au. In our tests it moved some heavy elements' by next to nothing, and Bi's in Bi₂Se₃ by over half."], "caution": "Some of these results are doubtful; see the notes after them.", "structure": {"cell": {"a": 7.123, "c": 8.723}, "sites": [["K", "1a", 0, 0, 0], ["K", "2d", "1/3", "2/3", 0.3463], ["Ag", "1b", 0, 0, 0.5], ["Au", "2d", "1/3", "2/3", 0.8361], ["Cl", "3e", 0.5, 0, 0], ["Cl", "6i", 0.1672, 0.8328, 0.6718]], "relaxed_in": "r²SCAN+rVV10", "starting_structure": "a calculated one from the Alexandria database"}, "values": {"sites": {"K1": {"Vzz_1e21_V_per_m2": -0.28, "asymmetry": 0.0, "isotope": "39K", "quadrupole_coupling_size_MHz": 0.414, "highest_NQR_line_MHz": 0.207}, "K2": {"Vzz_1e21_V_per_m2": 0.12, "asymmetry": 0.0, "isotope": "39K", "quadrupole_coupling_size_MHz": 0.174, "highest_NQR_line_MHz": 0.087}, "Ag": {"Vzz_1e21_V_per_m2": -0.35, "asymmetry": 0.0}, "Au": {"Vzz_1e21_V_per_m2": 0.87, "asymmetry": 0.0, "Vzz_axis": "along c", "isotope": "197Au", "quadrupole_coupling_size_MHz": 11.6, "highest_NQR_line_MHz": 5.78}, "Cl1": {"Vzz_1e21_V_per_m2": 27.4, "asymmetry": 0.0, "isotope": "35Cl", "quadrupole_coupling_size_MHz": 54.0, "highest_NQR_line_MHz": 27.0}, "Cl2": {"Vzz_1e21_V_per_m2": 20.2, "asymmetry": 0.0, "isotope": "35Cl", "quadrupole_coupling_size_MHz": 39.9, "highest_NQR_line_MHz": 20.0}}}, "ground_state": {"method": "r²SCAN+rVV10", "program": "dft", "energy_above_hull_meV_per_atom": 42, "magnetic_order": "none"}, "notes_on_the_results": {"notes": ["At Au, a coarser mesh of k-points changes the gradient by 9%.", "By Löwdin's projections in the DFT code, Au's d orbitals hold 9.42 electrons, and dxy + dx²−y² − (dxz + dyz)/2 − dz² is 0.00, with z along the axis of Vzz. These counts move charge from anions to cations, so they compare only between sites with like neighbours, and to about 0.03 electron. A positive imbalance makes Vzz more positive, but uneven p orbitals, which aren't counted, often outweigh it.", "The gradient at Au is less sure than the known error says. Those of linear gold(I) were 11 to 38% too small, and those of square-planar gold(III) up to 1.9 mm/s off, most of all where the measured one is near zero.", "At K1, K2, Ag, Cl1 and Cl2, a coarser mesh of k-points may change the gradient by up to a quarter, or by 0.04 × 10²¹ V/m² where it is small.", "The remaining notes are on the crystal's structure and ground state.", "In our runs, under 1% of the halogen-rich crystals that began from a measured structure were metals without moments. So the real crystal may distort, split its valences or take moments, and have a gap, though HSE06 seldom opened one in such a metal's own structure."]}, "run_times": {"this_property": ["r²SCAN+rVV10 single point with electric field gradients (15 atoms, 486 k-points): 91 s on 4 vCPUs (Intel Xeon).", "r²SCAN+rVV10 single point with electric field gradients on a coarser k-mesh as a check (15 atoms, 288 k-points): 43 s on 4 vCPUs (Intel Xeon).", "r²SCAN+rVV10 single point (15 atoms, 288 k-points): 21 s on 16 vCPUs (Intel Xeon).", "Together these used 15 vCPU-minutes."]}}